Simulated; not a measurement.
{"formula": "FeTi2O2(PO4)2", "space_group": "P2_1/c", "property": "effective masses", "method": {"name": "r²SCAN+U without spin–orbit coupling or phonons, as the bare bands' conductivity masses, averaged over each edge's carriers at 300 K", "program": "The DFT code and BoltzTraP2 26.3.1"}, "notes": ["A carrier's mass is the harmonic mean over directions.", "The distance to the next band is the least at one k-point, among the states within 0.1 eV of the edge.", "A density-of-states mass is that of one band with both spins which would hold as many carriers.", "The moments are held in their order, which a real crystal may have lost at 300 K. Another order, even of nearly the same energy, can halve or double a heavy mass.", "Values are capped at 50 mₑ. A heavier mass is only rough, and the interpolation's noise can make it far too light.", "These masses can depend strongly on the U, and with the same U two codes differed by a quarter in one of our tests. Real carriers in such a crystal may hop as small polarons, which are left out.", "Coordinates of k are in the reciprocal axes of the conventional cell.", "The remaining notes are on the crystal's structure and ground state.", "In our tests on oxides, the gap in r²SCAN with a U missed measured ones by 0.5 eV on average, and was about as often too wide as too narrow.", "r²SCAN+U can choose the wrong magnetic order, or give one to a crystal that really has none."], "caution": "Some of these results are doubtful; see the notes after them.", "values": {"electron_mass_mₑ": 7.2, "electron_masses_by_direction_mₑ": {"along b": 4.4, "at 16° from the normal to the ab plane": 7.6, "at 16° from a": 17}, "electron_density_of_states_mass_mₑ": 5.4, "effective_density_of_conduction_states_at_300_K_per_cm3": 3.1e+20, "conduction_bottom_at": "Γ", "distance_to_the_next_conduction_band_of_its_spin_eV": 0.0, "distance_to_the_conduction_bottom_of_the_other_spin_eV": 0.01, "hole_mass_mₑ": "over 50", "hole_masses_by_direction_mₑ": {"at 5° from c": "over 50", "along b": "over 50", "at 5° from the normal to the bc plane": "over 50"}, "hole_density_of_states_mass_mₑ": 19, "effective_density_of_valence_states_at_300_K_per_cm3": 2e+21, "valence_top_at": "zone-boundary point k = (0.5, 0, 0)", "distance_to_the_next_valence_band_of_its_spin_eV": 0.0, "distance_to_the_valence_top_of_the_other_spin_eV": 1.1}, "structure": {"cell": {"a": 7.379, "b": 7.393, "c": 7.354, "beta": 119.22}, "sites": [["Fe", "2a", 0, 0, 0], ["Ti", "4e", 0.2668, 0.2239, 0.7911], ["P", "4e", 0.2475, 0.623, 0.9981], ["O", "4e", 0.0583, 0.7495, 0.9068], ["O", "4e", 0.2277, 0.0036, 0.3226], ["O", "4e", 0.2348, 0.1629, 1.0031], ["O", "4e", 0.2562, 0.5106, 0.1769], ["O", "4e", 0.441, 0.7409, 0.0778]], "relaxed_in": "r²SCAN+U (U = 2.5 eV on Fe and 1.4 eV on Ti)", "starting_structure": "a calculated one from the Materials Project"}, "ground_state": {"method": "r²SCAN+U", "program": "dft", "energy_above_hull_meV_per_atom": 0, "magnetic_order": "ferromagnetic", "kind_of_order_is_decided_in_this_method": false}, "notes_on_the_results": {"notes": ["Holes, whose edge lies at the zone-boundary point k = (0.5, 0, 0): 63 mₑ at 5° from c, 100 along b and 210 at 5° from the normal to the bc plane, with a harmonic mean of 98. Their density-of-states mass, that of one band with both spins which would hold as many carriers as all their valleys do, is 18.6 mₑ. At the edge's own wavevector, the next band of its spin lies 0.01 eV lower. Among the states within 0.1 eV of the edge, that vertical distance falls to zero. The other spin's edge lies about 1.10 eV lower.", "The remaining notes are on the crystal's structure and ground state.", "The magnetic order is undecided, since the lowest states are too close to rank with confidence."], "on_the_method": {"known_error": "We have no test on magnets or on bands as narrow as its electrons' and holes', whose masses depend strongly on the functional and the U, and whose real carriers often hop as small polarons."}}, "run_times": {"this_property": ["r²SCAN+U single point with band energies, 5 runs (30 atoms, 160 k-points, spin-polarised): from 46 s (bands at 52 k-points) to 1.8 min (bands at 320 k-points) on 16 vCPUs (AMD EPYC), summing to 7.7 min.", "BoltzTraP2, band interpolation and Boltzmann transport (30 atoms, 18 bands, 540 irreducible k-points): 7 s on 4 vCPUs (Intel Xeon).", "Together these used 2.1 vCPU-hours."]}}